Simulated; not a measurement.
{"reaction": "[Pb(H₂O)₆]²⁺ + C₂H₄NO₂⁻ ⇌ [Pb(C₂H₄NO₂)(H₂O)₃]⁺ + 3 H₂O", "what": "Binding of C₂H₄NO₂⁻, to give Pb(II) with 1 × glycinate, at a net charge of +1", "ligand": {"name": "glycinate", "as_a_neutral_molecule": "C₂H₅NO₂", "SMILES_without_its_movable_protons,_and_with_its_donors_numbered": "[NH2:1]CC([O-:2])=[O:3]"}, "about": "An equilibrium in water at 25 °C and infinite dilution, of the sort that decides what wet etches, cleans and polishes dissolve and keep in solution. A complex here has one central atom, and is given in its lowest form found, with whatever number of bound waters that has. Ions and ligands are crossed to fill series, so many of these species would really precipitate, polymerise or react further, or form too slowly to be seen, and none of that is considered.", "series": ["Binding of C₂H₄NO₂⁻, to give M(II) with 1 × glycinate, at a net charge of +1", "Binding of L, with a charge of −1, to give Pb(II) with 1 × L, at a net charge of +1", "Binding of C₂H₄NO₂⁻, to give Pb(II) with n × glycinate, at a net charge of +2 − n"], "method": {"solvent": "There are two models of the water, both inside a continuum. The fuller one gives each solute 12 explicit outer waters, beyond any that are bound to its centre. The other has no outer waters. The continuum has no hydrogen bonds, and hydrates small or highly charged ions too weakly, so without outer waters a reaction that neutralises charge is often too favourable by many powers of ten.", "structures": "The learned potential OrbMol-v2, with a cheap continuum and corrections from DFT, searched the number of bound waters, the donors, the protons' places, the shape and the conformation. The lowest forms were then relaxed in B3LYP-D4 by PySCF, in C-PCM water with SMD's radii, with def2-SVP on H to F, def2-TZVP on heavier atoms (less the main groups' f functions), and diffuse functions on N, chalcogens and halogens. They were ranked by their free energy in ωB97M-V, the main method, less 8 kJ/mol for each bound water, which is our estimate of its gain from outer waters. The lowest was given outer waters, as were any close second and any likely form with one or two more bound waters, which may last only among outer ones. The lowest of those was then taken, by that method and the potential's vibrations, or by DFT's own where those were in doubt. It's used in every method. The model with no outer waters uses the form from which that cluster was begun, which needn't be its own lowest. Except under its clusters, a species is described below as it is with no outer waters.", "outer_waters": "The learned potential searched about 250 arrangements of the outer waters on that form, and B3LYP-D4 relaxed the whole of the likeliest cluster in which the solute keeps its protons and ligands. Its vibrations are from one-sided differences of DFT's forces, less the potential's estimate of their anharmonic error. A solute X has the chemical potential of X(H₂O)₁₂, less that of (H₂O)₁₂ at a twelfth of the liquid's concentration. One minimum so stands for the liquid's many arrangements. Bound waters may come off as it relaxes, which leaves more than 12 outer ones, and those further ones are subtracted at water's own chemical potential. The solute's conformation isn't searched again among the waters, so it may keep an inner hydrogen bond that they would really open. A free ligand, or an ion with only water's ligands, usually has the mean of two or three independent searches. Any CCSD(T) value with outer waters is ωB97M-V's, plus what CCSD(T) changes in the reaction without them, in which each proton is for this counted as H₃O⁺ less H₂O. There is none if a species has another form among the waters.", "free_energies": "All methods share the terms for nuclear motion: a rigid rotor with B3LYP-D4's unscaled harmonic vibrations, from differences of its forces, with Grimme's free-rotor entropy for modes under about 100 cm⁻¹. Small imaginary wavenumbers, which waters' nearly free turns often give, count as real. The terms include the spin's multiplicity and the symmetry number, which for a complex and its clusters is that of its donors on the nearest ideal polyhedron, halved if it's chiral and its ligand isn't. A linear complex has the whole molecule's, if that is larger. Other forms, conformers and orbital degeneracy aren't counted. Solutes are at 1 mol/L, and water is the pure liquid.", "energies": "Final energies are single points by PySCF, in the def2-TZVPD basis with density fitting, in SMD's continuum of water at 25 °C, with SMD18's radii for Br and I and at least 2 Å for each metal. Elements past Kr have def2's scalar-relativistic core potentials, and there is no other relativity, no spin–orbit coupling and no counterpoise correction. The second continuum is C-PCM, with 1.2 times the van der Waals radii (1.32 Å for H, and at least 2.4 Å for metals) and no surface tensions. The values in a vacuum are on the same structures. There most ions with two or more negative charges don't bind their last electrons, which only the basis holds in. CCSD(T) is a composite estimate of its basis limit in a vacuum, with ωB97M-V's solvation energy added: Hartree–Fock in quadruple zeta, MP2's correlation extrapolated from triple and quadruple zeta (both by PySCF), and Psi4's DLPNO-CCSD(T) less its local MP2 in triple zeta, with its normal cut-offs, but for a tight one on pairs and looser ones on triples. The bases are jun-cc-pV(n+d)Z for H, B to F and Al to Cl, cc-pwCVnZ for the d block, and aug-cc-pwCVnZ less its highest diffuse shell for the heavier p block, with core potentials from Cu on. The d block's outer cores and the heavier p block's d shells are correlated, and other cores are frozen. On 14 small reactions of ours, the local approximation was 0.014 eV (0.6% of their mean size) from canonical CCSD(T) on average, and at most 0.04 eV (3%), and bound every complex a little too weakly.", "water": "With outer waters, a water molecule's chemical potential is the step from (H₂O)₁₂ to (H₂O)₁₃, by the means of about 16 searches of each. Without them, it's that of one molecule in the continuum, at 55.34 mol/L.", "properties": "Charges, spins and Wiberg's bond orders are of ωB97M-V's orbitals in SMD, in intrinsic atomic orbitals that are built on the free atoms' Hartree–Fock orbitals. The frontier levels are that calculation's too, where the lowest empty one is often a diffuse state, and the dipole is about the centre of mass.", "tests": "Of 464 species that were searched again with twice the starts, 13 came out over 14 kJ/mol lower with outer waters, which is 2.5 powers of ten in a constant, and 13 as much higher. The largest fall was 25 kJ/mol. Of 925 searches of outer waters on ions that had several, 1 ended over 25 kJ/mol above their middle one, or the lower of two. Such a stray is left out, but wouldn't be noticed in a complex with a ligand, which nearly always has only one. In 189 reactions with no outer waters, ωB97M-V/def2-QZVPPD was 2.9 kJ/mol from the main method on average (4.2% of their free energies' mean size). In 189 reactions with no outer waters, ωB97M-V by Psi4 was 0.9 kJ/mol from the main method on average (1.3% of their free energies' mean size).", "runs": "The runs below include those on rival forms, whose warnings needn't apply to the forms that are used."}, "results": [{"model": "with 12 outer waters", "equation": "[Pb(H₂O)₆]²⁺ + C₂H₄NO₂⁻ ⇌ [Pb(C₂H₄NO₂)(H₂O)₃]⁺ + 3 H₂O", "known_error": "Against 553 binding constants that were measured, or follow from measured constants, ωB97M-V's values with 12 outer waters were 2.5 powers of ten off on average (50% of their mean size), with a mean error of +1.8. The other methods' average misses were: PBE0-D3(BJ) 3.3, r²SCAN-D4 2.9, CCSD(T) 2.5 (on 131). Between like-charged cases that differ only in the ion or the ligand, the 2741 changes were off by 67% of their measured mean size, and 92% of the 1754 of a power of ten or more had the right sign. Within one oxidation state, the 2708 changes were off by 67% of their measured mean size, and 92% of the 1736 of a power of ten or more had the right sign. The check of ωB97M-V, whose marks were 2 powers of ten, 50% and 85%, was missed. For the 172 with a ligand that we class, like this one, as binding by two donors, the mean error was +2.3, with a standard deviation of 1.8. For the 137 with this case's charges, the mean error was +1.3, with a standard deviation of 2.0. For the 24 with this ion, the mean error was +0.6, with a standard deviation of 2.6. For the 20 with this ligand, the mean error was +0.5, with a standard deviation of 1.9.", "scatter": "Independent searches of one solute's outer waters scatter by about 6 kJ/mol, which here is a standard deviation of about 1.4 in the value.", "log₁₀ K of binding": {"ωB97M-V": 6.0, "PBE0-D3(BJ)": 5.6, "r²SCAN-D4": 4.9}, "agreement": "The 3 methods agree in sign, and span 1.1, or 18% of ωB97M-V's value. They share the structures and the model of the water, whose errors aren't in that spread."}, {"model": "with no outer waters", "equation": "[Pb(H₂O)₆]²⁺ + C₂H₄NO₂⁻ ⇌ [Pb(C₂H₄NO₂)(H₂O)₃]⁺ + 3 H₂O", "known_error": "Against 553 binding constants that were measured, or follow from measured constants, ωB97M-V's values with no outer waters were 9.3 powers of ten off on average (185% of their mean size), with a mean error of +9.3. The other methods' average misses were: PBE0-D3(BJ) 10.0, r²SCAN-D4 10.1, LC-ωPBE-D3(BJ) 10.4, CCSD(T) 9.1 (on 188). Between like-charged cases that differ only in the ion or the ligand, the 2741 changes were off by 121% of their measured mean size, and 93% of the 1754 of a power of ten or more had the right sign. Within one oxidation state, the 2708 changes were off by 120% of their measured mean size, and 93% of the 1736 of a power of ten or more had the right sign. The check of ωB97M-V, whose marks were 2 powers of ten, 50% and 85%, was missed. For the 172 with a ligand that we class, like this one, as binding by two donors, the mean error was +9.8, with a standard deviation of 4.6. For the 137 with this case's charges, the mean error was +7.7, with a standard deviation of 4.2. For the 24 with this ion, the mean error was +7.2, with a standard deviation of 5.2. For the 20 with this ligand, the mean error was +7.0, with a standard deviation of 3.0.", "log₁₀ K of binding": {"ωB97M-V": 12.2, "PBE0-D3(BJ)": 13.3, "r²SCAN-D4": 12.2, "LC-ωPBE-D3(BJ)": 14.1, "CCSD(T)": 14.3}, "agreement": "The 5 methods agree in sign, and span 2.1, or 17% of ωB97M-V's value. They share the structures and the model of the water, whose errors aren't in that spread.", "in_another_continuum": {"ωB97M-V in C-PCM": 17.6}}], "free_energy's_parts_kJ_per_mol": {"ωB97M-V energy in a vacuum": -792.1, "ωB97M-V SMD solvation": 747.3, "B3LYP-D4 nuclear motion, with spin and symmetry": -25.0, "total with no outer waters": -69.7, "ωB97M-V change to the model with outer waters": 35.5, "total with 12 outer waters": -34.3}, "species": [{"species": "[Pb(H₂O)₆]²⁺", "spin": "singlet", "coordination_number": 6, "shape": "distorted pentagonal pyramidal", "bonds_to_the_centre": [{"donor": "H₂O", "B3LYP-D4_lengths_Å": [2.496, 2.624, 2.641, 2.651, 2.682, 2.748], "ωB97M-V_bond_orders": [0.26, 0.2, 0.2, 0.19, 0.18, 0.15]}], "ωB97M-V_charges_e": {"Pb": 1.35, "H₂O, on average": 0.11}, "most_positive_proton": {"on": "O", "ωB97M-V_charge_e": 0.43, "B3LYP-D4_bond_length_Å": 0.972}, "ωB97M-V_levels_eV": {"highest filled": -10.929, "lowest empty": 0.47}, "ωB97M-V_dipole_D": 7.43, "ωB97M-V_SMD_solvation_energy_kJ_per_mol": -942.1, "CCSD_T1_diagnostic": 0.0107, "B3LYP-D4_zero_point_energy_kJ_per_mol": 370.8, "symmetry_number": 5, "searched": {"relaxations by the learned potential": 264, "constitutions ranked by DFT": 13, "forms that DFT began to relax": 8}, "other_forms": [{"form": "[Pb(H₂O)₅]²⁺", "spin": "singlet", "shape": "square pyramidal", "donors": {"H₂O": 5}, "free_energy_above_it_with_no_outer_waters_kJ_per_mol": {"ωB97M-V": -4.6, "PBE0-D3(BJ)": -6.3, "r²SCAN-D4": -2.1, "LC-ωPBE-D3(BJ)": -7.9}}, {"form": "[Pb(H₂O)₄]²⁺", "spin": "singlet", "shape": "seesaw", "donors": {"H₂O": 4}, "free_energy_above_it_with_no_outer_waters_kJ_per_mol": {"ωB97M-V": -4.3, "PBE0-D3(BJ)": -5.6, "r²SCAN-D4": 0.9, "LC-ωPBE-D3(BJ)": -10.1}}, {"form": "[Pb(H₂O)₃]²⁺", "spin": "singlet", "shape": "trigonal pyramidal", "donors": {"H₂O": 3}, "free_energy_above_it_with_no_outer_waters_kJ_per_mol": {"ωB97M-V": -1.7, "PBE0-D3(BJ)": -2.8, "r²SCAN-D4": 7.3, "LC-ωPBE-D3(BJ)": -9.8}}], "forms_compared_with_outer_waters": {"about": "Each is from its own search, and as DFT left it. Their free energies are by ωB97M-V and the learned potential's vibrations, and are unsure by about 10 kJ/mol. ", "forms": [{"form": "[Pb(H₂O)₆]²⁺", "spin": "singlet", "shape": "pentagonal pyramidal", "donors": {"H₂O": 6}, "free_energy_kJ_per_mol": 0}, {"form": "[Pb(H₂O)₅]²⁺", "spin": "singlet", "shape": "square pyramidal", "donors": {"H₂O": 5}, "free_energy_kJ_per_mol": 2}, {"form": "[Pb(H₂O)₇]²⁺", "spin": "singlet", "shape": "pentagonal bipyramidal", "donors": {"H₂O": 7}, "free_energy_kJ_per_mol": 9}]}, "its_clusters_with_outer_waters": [{"hydrogen_bonds_given_to_the_outer_waters": 11, "hydrogen_bonds_taken_from_them": 6, "ωB97M-V_charge_on_them_e": 0.38, "B3LYP-D4_bonds_to_the_centre_Å": {"H₂O": [2.484, 2.65, 2.679, 2.708, 2.711, 2.745]}, "ωB97M-V_chemical_potential_less_that_with_no_outer_waters_kJ_per_mol": 3.3}, {"its_form_in_this_cluster": {"form": "[Pb(H₂O)₅]²⁺", "spin": "singlet", "shape": "square pyramidal", "donors": {"H₂O": 5}}, "hydrogen_bonds_given_to_the_outer_waters": 10, "hydrogen_bonds_taken_from_them": 4, "ωB97M-V_charge_on_them_e": 0.47, "B3LYP-D4_bonds_to_the_centre_Å": {"H₂O": [2.477, 2.546, 2.612, 2.627, 2.678]}, "ωB97M-V_chemical_potential_less_that_with_no_outer_waters_kJ_per_mol": 5.2}]}, {"species": "C₂H₄NO₂⁻", "spin": "singlet", "most_positive_proton": {"on": "N", "ωB97M-V_charge_e": 0.298, "B3LYP-D4_bond_length_Å": 1.021}, "ωB97M-V_most_negative_donor's_charge_e": -0.8, "ωB97M-V_levels_eV": {"highest filled": -9.152, "lowest empty": 1.204}, "ωB97M-V_dipole_D": 8.14, "ωB97M-V_SMD_solvation_energy_kJ_per_mol": -314.9, "CCSD_T1_diagnostic": 0.0159, "B3LYP-D4_zero_point_energy_kJ_per_mol": 174.2, "symmetry_number": 1, "searched": {"relaxations by the learned potential": 132, "constitutions ranked by DFT": 1, "forms that DFT began to relax": 1}, "its_clusters_with_outer_waters": [{"hydrogen_bonds_given_to_the_outer_waters": 0, "hydrogen_bonds_taken_from_them": 6, "ωB97M-V_charge_on_them_e": -0.44, "ωB97M-V_chemical_potential_less_that_with_no_outer_waters_kJ_per_mol": -21.5}, {"hydrogen_bonds_given_to_the_outer_waters": 0, "hydrogen_bonds_taken_from_them": 6, "ωB97M-V_charge_on_them_e": -0.46, "ωB97M-V_chemical_potential_less_that_with_no_outer_waters_kJ_per_mol": -17.7}, {"hydrogen_bonds_given_to_the_outer_waters": 0, "hydrogen_bonds_taken_from_them": 5, "ωB97M-V_charge_on_them_e": -0.42, "ωB97M-V_chemical_potential_less_that_with_no_outer_waters_kJ_per_mol": -10.9}]}, {"species": "[Pb(C₂H₄NO₂)(H₂O)₃]⁺", "spin": "singlet", "coordination_number": 5, "shape": "irregular, and nearest to square pyramidal", "opposite_each_other": ["H₂O and H₂O"], "bonds_to_the_centre": [{"donor": "carboxyl O of C₂H₄NO₂", "B3LYP-D4_lengths_Å": [2.424], "ωB97M-V_bond_orders": [0.32]}, {"donor": "amine N of C₂H₄NO₂", "B3LYP-D4_lengths_Å": [2.471], "ωB97M-V_bond_orders": [0.38]}, {"donor": "H₂O", "B3LYP-D4_lengths_Å": [2.632, 2.642, 2.709], "ωB97M-V_bond_orders": [0.2, 0.2, 0.17]}], "ωB97M-V_charges_e": {"Pb": 1.27, "C₂H₄NO₂": -0.58, "H₂O, on average": 0.1}, "most_positive_proton": {"on": "O", "ωB97M-V_charge_e": 0.425, "B3LYP-D4_bond_length_Å": 0.971}, "ωB97M-V_levels_eV": {"highest filled": -9.989, "lowest empty": 0.616}, "ωB97M-V_dipole_D": 14.53, "ωB97M-V_SMD_solvation_energy_kJ_per_mol": -417.4, "CCSD_T1_diagnostic": 0.0144, "B3LYP-D4_zero_point_energy_kJ_per_mol": 367.6, "symmetry_number": 1, "searched": {"relaxations by the learned potential": 528, "constitutions ranked by DFT": 94, "forms that DFT began to relax": 16}, "other_forms": [{"form": "[Pb(C₂H₄NO₂)(H₂O)₂]⁺", "spin": "singlet", "shape": "seesaw", "donors": {"amine N of C₂H₄NO₂": 1, "carboxyl O of C₂H₄NO₂": 1, "H₂O": 2}, "free_energy_above_it_with_no_outer_waters_kJ_per_mol": {"ωB97M-V": -7.5, "PBE0-D3(BJ)": -8.0, "r²SCAN-D4": -4.9, "LC-ωPBE-D3(BJ)": -10.1}}, {"form": "[Pb(C₂H₄NO₂)(H₂O)]⁺", "spin": "singlet", "shape": "trigonal pyramidal", "donors": {"amine N of C₂H₄NO₂": 1, "carboxyl O of C₂H₄NO₂": 1, "H₂O": 1}, "free_energy_above_it_with_no_outer_waters_kJ_per_mol": {"ωB97M-V": -8.6, "PBE0-D3(BJ)": -10.0, "r²SCAN-D4": -4.0, "LC-ωPBE-D3(BJ)": -13.6}}], "B3LYP-D4_harmonic_wavenumbers_cm⁻¹": "21 43 48 69 78 87 90 96 121 127 144 165 181 201 218 234 308 352 363 366 386 412 436 496 562 590 709 900 939 1048 1086 1159 1311 1353 1395 1437 1575 1576 1585 1587 1606 3067 3124 3488 3562 3750 3754 3757 3829 3833 3835", "B3LYP-D4_atoms_Å": "Pb 0.000 0.000 0.000; N -1.286 2.077 0.372; C -2.614 2.029 -0.251; C -2.674 1.133 -1.496; O -1.733 0.285 -1.670; O -3.657 1.257 -2.251; H -1.359 2.274 1.372; H -0.722 2.827 -0.035; H -3.330 1.605 0.470; H -2.978 3.031 -0.524; O -1.942 -0.687 1.655; O 1.209 1.311 2.038; O 1.269 1.791 -1.451; H -1.872 -1.623 1.903; H -2.812 -0.607 1.230; H 2.043 0.867 2.263; H 1.473 2.210 1.783; H 0.743 2.004 -2.240; H 2.101 1.430 -1.800", "forms_compared_with_outer_waters": {"about": "Each is from its own search, and as DFT left it. Their free energies are by ωB97M-V and the learned potential's vibrations, and are unsure by about 10 kJ/mol. ", "forms": [{"form": "[Pb(C₂H₄NO₂)(H₂O)₃]⁺", "spin": "singlet", "shape": "square pyramidal", "donors": {"amine N of C₂H₄NO₂": 1, "carboxyl O of C₂H₄NO₂": 1, "H₂O": 3}, "free_energy_kJ_per_mol": 0}, {"form": "[Pb(C₂H₄NO₂)(H₂O)₂]⁺", "spin": "singlet", "shape": "seesaw", "donors": {"amine N of C₂H₄NO₂": 1, "carboxyl O of C₂H₄NO₂": 1, "H₂O": 2}, "free_energy_kJ_per_mol": 8}]}, "its_clusters_with_outer_waters": [{"hydrogen_bonds_given_to_the_outer_waters": 5, "hydrogen_bonds_taken_from_them": 3, "ωB97M-V_charge_on_them_e": 0.22, "B3LYP-D4_bonds_to_the_centre_Å": {"carboxyl O of C₂H₄NO₂": [2.437], "amine N of C₂H₄NO₂": [2.516], "H₂O": [2.621, 2.634, 2.77]}, "ωB97M-V_chemical_potential_less_that_with_no_outer_waters_kJ_per_mol": -4.1}], "the_first_cluster's_B3LYP-D4_atoms_Å": "Pb 0.000 0.000 0.000; N -1.234 2.060 0.751; C -2.682 1.961 0.546; C -3.065 1.045 -0.617; O -2.220 0.166 -0.992; O -4.201 1.171 -1.125; H -1.024 2.265 1.728; H -0.846 2.828 0.202; H -3.142 1.519 1.443; H -3.149 2.945 0.390; O -1.253 -0.627 2.230; O 1.833 1.207 1.690; O 0.735 1.988 -1.541; H -0.839 -0.032 2.896; H -0.948 -1.541 2.456; H 2.695 0.769 1.750; H 1.995 2.085 1.254; H 1.364 1.608 -2.194; H 1.254 2.596 -0.965; O 0.130 -1.190 -2.798; H -0.717 -1.473 -3.210; H 0.564 -1.990 -2.433; O -0.496 -3.815 -0.001; H -1.258 -3.349 -0.425; H 0.304 -3.507 -0.480; O 2.209 0.426 -3.245; H 1.426 -0.181 -3.301; H 2.546 0.539 -4.146; O -2.678 -2.571 -1.125; H -2.590 -2.636 -2.098; H -2.600 -1.602 -0.980; O 3.391 -0.840 -1.089; H 3.161 -0.296 -0.320; H 3.073 -0.325 -1.868; O 0.121 5.111 1.601; H -0.235 4.645 2.404; H -0.650 5.261 1.033; O 0.116 1.235 3.787; H 0.845 1.244 3.117; H 0.522 0.937 4.615; O -4.340 -0.096 -3.558; H -4.316 0.320 -2.657; H -5.215 -0.507 -3.621; O 1.744 -3.006 -1.435; H 2.262 -3.701 -1.869; H 2.381 -2.272 -1.242; O -2.336 -1.936 -3.836; H -3.067 -1.266 -3.791; H -2.424 -2.373 -4.696; O 1.944 3.559 0.382; H 1.284 4.167 0.819; H 2.759 4.071 0.277; O -0.442 -3.204 2.623; H 0.476 -3.268 2.928; H -0.415 -3.457 1.660; O -0.816 3.857 3.808; H -0.470 2.938 3.876; H -0.508 4.320 4.620; O 0.012 5.275 6.064; H 0.977 5.341 6.136; H -0.265 4.869 6.901"}], "run_times": ["a search by a learned potential (OrbMol-v2, with a cheap continuum), with single points by B3LYP-D4 in C-PCM water in PySCF, 4 runs (3 to 25 atoms): 18 to 358 s each on 8 vCPUs (AMD EPYC).", "relaxation of the likeliest forms by B3LYP-D4 in C-PCM water, in PySCF, 6 runs (13 to 28 atoms): 160 to 668 s each on 8 vCPUs (AMD EPYC, Intel Xeon).", "a search by a learned potential (OrbMol-v2, with a cheap continuum), with single points and forces by B3LYP-D4 in C-PCM water in PySCF, 3 runs (22 to 28 atoms): 365 to 631 s each on 8 vCPUs (AMD EPYC, Intel Xeon).", "relaxation of the likeliest forms by B3LYP-D4 in C-PCM water, in PySCF, 2 runs (3 to 9 atoms): 17 to 30 s each on 4 vCPUs (AMD EPYC).", "vibrations by B3LYP-D4 in C-PCM water, in PySCF, 6 runs (3 to 13 atoms): 5 to 437 s each on 4 vCPUs (AMD EPYC, Intel Xeon).", "def2-TZVPD single points in PySCF, in four functionals in SMD water, and in ωB97M-V also in C-PCM and a vacuum, 17 runs (3 to 25 atoms): 11 to 1,102 s each on 4 vCPUs (AMD EPYC, Intel Xeon).", "vibrations by B3LYP-D4 in C-PCM water, in PySCF, 4 runs (16 to 19 atoms): 172 to 342 s each on 16 vCPUs (AMD EPYC, Intel Xeon).", "a search for forms with more bound waters by a learned potential (OrbMol-v2, with a cheap continuum), with single points by B3LYP-D4 in C-PCM water in PySCF, 2 runs (22 to 25 atoms): 85 to 111 s each on 8 vCPUs (AMD EPYC).", "a search of outer waters by a learned potential (OrbMol-v2, with a cheap continuum), 12 runs (45 to 61 atoms): 512 to 1,229 s each on 32 vCPUs (AMD EPYC, Intel Xeon).", "relaxation with outer waters by B3LYP-D4 in C-PCM water, in PySCF, 12 runs (45 to 61 atoms): 525 to 1,515 s each on 16 vCPUs (AMD EPYC, Intel Xeon).", "def2-TZVPD single points in PySCF, in three functionals in SMD water, 8 runs (45 to 55 atoms): 602 to 1,214 s each on 16 vCPUs (AMD EPYC, Intel Xeon).", "def2-TZVPD single points in PySCF, in three functionals in SMD water, 4 runs (55 to 61 atoms): 668 to 1,213 s each on 32 vCPUs (AMD EPYC, Intel Xeon).", "vibrations with outer waters by B3LYP-D4 in C-PCM water, in PySCF, 10 runs (45 to 61 atoms): 1,414 to 3,022 s each on 32 vCPUs (AMD EPYC, Intel Xeon)."]}